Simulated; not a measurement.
{"formula": "Ca5(PO4)3F", "space_group": "P6_3/m", "property": "relaxed structure and ground state", "method": {"name": "vdW-DF2", "program": "VASP 6.6.1", "in_general": "The crystal is relaxed with density functional theory in VASP, a plane-wave PAW code, using vdW-DF2, a nonlocal van der Waals functional, with spin. DFT starts from a learned potential's guess (PET-MAD or PET-OMat) where that lies near the starting structure, and from the starting structure too where the guess goes far. A few collinear magnetic orders are tried wherever a moment survives, and the relaxation keeps the starting symmetry unless such an order lowers it. All this is at 0 K, for perfectly ordered crystals, without zero-point energy, spin–orbit coupling or a Hubbard U. VASP gives the energies, forces and stresses, and our own optimiser moves the atoms and the cell, with the stress corrected for the finite cutoff."}, "values": {"volume_Å3_per_atom": 13.13, "density_g_per_cm3": 3.04, "formation_energy_eV_per_atom": -3.207, "band_gap_eV": 5.34, "least_direct_gap_eV": 5.37, "magnetic_order": "none"}, "structure": {"cell": {"a": 9.572, "c": 6.948}, "sites": [["Ca", "4f", "1/3", "2/3", 0.0016], ["Ca", "6h", 0.0021, 0.2464, 0.25], ["P", "6h", 0.3978, 0.3697, 0.25], ["O", "6h", 0.1581, 0.6726, 0.25], ["O", "6h", 0.5339, 0.1214, 0.25], ["O", "12i", 0.0837, 0.341, 0.5693], ["F", "2a", 0, 0, 0.25]], "relaxed_in": "vdW-DF2", "starting_structure": "a measured one from the Crystallography Open Database", "before_relaxation": {"space_group": "P6_3/m", "cell": {"a": 9.372, "c": 6.883}, "sites": [["Ca", "4f", "1/3", "2/3", 0.0011], ["Ca", "6h", 0.0071, 0.249, 0.25], ["P", "6h", 0.3984, 0.369, 0.25], ["O", "6h", 0.1575, 0.6731, 0.25], ["O", "6h", 0.5335, 0.1211, 0.25], ["O", "12i", 0.084, 0.3411, 0.5708], ["F", "2a", 0, 0, 0.25]]}}, "measured": ["Measured at an unlisted temperature: a = 9.372 Å and c = 6.883 Å (source paper unknown; COD 2104755). The relaxed volume is 5.3% larger. In the measured cell, the relaxed fractional coordinates put every atom within 0.05 Å of its measured place."], "notes_on_the_results": {"notes": ["Relaxed Ca₅(PO₄)₃F: space group P6_3/m, 42 atoms in the primitive cell, 13.13 Å³ per atom, 3.04 g/cm³", "Neighbours: Ca1 has 9 O (3 at 2.43, 3 at 2.49 and 3 at 2.87 Å). Ca2 has 1 F at 2.35 Å and 6 O at 2.38 to 2.79 Å [distorted CaFO₆ pentagonal bipyramid]. P has 4 O (3 at 1.56 and 1 at 1.57 Å). O1 and O3 have 1 P at 1.56 Å and 3 Ca (2 at 2.38 to 2.51 and 1 at 2.79 to 2.87 Å). O2 has 1 P at 1.57 Å and 3 Ca (1 at 2.41 and 2 at 2.49 Å). F has 3 Ca at 2.35 Å. The shortest Ca–P distance is 3.10 Å and Ca–Ca 3.45 Å.", "Formation energy: −3.207 eV per atom, from fcc Ca (space group Fm-3m), black P (space group Cmce; measured enthalpies start from red P or else from white P, which lies higher), O₂ molecules and F₂ molecules.", "Magnetism: no moments survive from a start with parallel spins.", "Band gap (vdW-DF2): 5.34 eV, indirect, from a point near k = (0.16, 0.16, 0) to Γ. At their nearest, the two edges' k-points lie 0.21 Å⁻¹ apart. The least direct gap is 5.37 eV, at Γ. Here k is in the reciprocal axes of the conventional cell."]}, "run_times": {"this_calculation": ["The learned potential PET-MAD, first guess at the structure, which DFT may not use (42 atoms): 18 s on 4 vCPUs (Intel Xeon).", "VASP, vdW-DF2 single point, 2 runs (42 atoms): 2.1 min (12 k-points, spin-polarised, light settings) and 5.8 min (80 k-points) on 32 vCPUs.", "The learned potential PET-OMat, finite-difference Hessian to precondition DFT's relaxation (42 atoms): 12 s on 4 vCPUs (Intel Xeon).", "VASP, vdW-DF2 relaxation (42 atoms, 12 k-points, 5 steps): 5.6 min on 32 vCPUs (AMD EPYC).", "VASP, vdW-DF2 single point with band energies (42 atoms, 36 k-points, bands at 66 k-points): 9.3 min on 32 vCPUs (AMD EPYC).", "Together these used 12 vCPU-hours."]}}